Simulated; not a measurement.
{"formula": "K2CaZrSe4", "space_group": "P2/m", "property": "band gap", "method": {"name": "HSE06, without phonons or spin–orbit coupling, but for the values that name the coupling", "program": "dft", "known_error": "In our tests on 150 semiconductors to which it gave 1 to 4 eV, HSE06 missed the measured gap by 0.3 eV on average, and was up to about 1 eV too narrow in ionic ones."}, "notes": ["In our tests on 16 gaps under 4 eV, HSE06 with the coupling was 0.2 eV narrower than measured on average, and it can be 1 eV narrower in an ionic crystal."], "caution": "The crystal's structure or ground state is in some doubt; see the notes after the results.", "values": {"band_gap_eV": 1.52, "gap_type": "direct", "valence_top_at": "Γ", "conduction_bottom_at": "Γ", "least_direct_gap_eV": 1.52, "band_gap_with_spin_orbit_eV": 1.46}, "structure": {"cell": {"a": 7.179, "b": 4.081, "c": 7.855, "beta": 107.04}, "sites": [["K", "1a", 0, 0, 0], ["K", "1e", 0.5, 0.5, 0], ["Ca", "1f", 0, 0.5, 0.5], ["Zr", "1g", 0.5, 0, 0.5], ["Se", "2m", 0.2588, 0, 0.7048], ["Se", "2n", 0.2838, 0.5, 0.2986]], "relaxed_in": "r²SCAN+rVV10", "starting_structure": "a calculated one from the Alexandria database"}, "ground_state": {"method": "r²SCAN+rVV10", "program": "dft", "energy_above_hull_meV_per_atom": 22, "band_gap_eV": 1.04, "magnetic_order": "none"}, "notes_on_the_results": {"notes": ["The gap with spin–orbit coupling is HSE06's, less the 0.06 eV that the coupling takes from the gap in r²SCAN on this structure.", "The remaining notes are on the crystal's structure and ground state.", "The crystal lies 22 meV per atom above another structure of this formula, one from our own calculations in space group C2/c."]}, "run_times": {"this_property": ["HSE06 single point with band energies (8 atoms, 72 k-points, bands at 3 k-points): 18 s on 16 vCPUs (AMD EPYC).", "r²SCAN single point, 2 runs (8 atoms): 9 s (48 k-points) and 27 s (168 k-points) on 4 vCPUs (Intel Xeon).", "r²SCAN single point with band energies, 2 runs (8 atoms, 48 k-points): 12 s (bands at 5 k-points) and 23 s (bands at 111 k-points) on 4 vCPUs (Intel Xeon).", "r²SCAN+SOC single point with band energies (8 atoms, 48 k-points, with a search for the band edges over many further k-points): 13 s on 16 vCPUs (Intel Xeon).", "Together these used 13 vCPU-minutes.", "Of these, the runs added for a study of the band edges with spin–orbit coupling (methods run: r²SCAN, r²SCAN+SOC) used 8.2 vCPU-minutes.", "A calculation may also rest on runs that weren't added for it."]}}